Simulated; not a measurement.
{"formula": "CHLiO2", "space_group": "C2/c", "property": "spin–orbit splittings at the band edges", "method": {"name": "r²SCAN with spin–orbit coupling", "program": "dft", "known_error": "In our tests on 11 semiconductors with no atom heavier than tellurium, r²SCAN's split-off energies were typically 5% under the measured ones (in Carrier and Wei, arXiv:cond-mat/0403409), while its gaps are usually too narrow, and its spin splittings have had only one test against measurement (Sakano et al., arXiv:1205.3005)."}, "notes": ["The bands, and so the gap, were made self-consistent with spin–orbit coupling, with no atom moved.", "The crystal has an inversion, which with time reversal keeps every level twofold, so no band's spins are split.", "Coordinates of k are in the reciprocal axes of the conventional cell.", "The remaining notes are on the crystal's structure and ground state.", "The gap in r²SCAN+rVV10 is typically 20 to 30% too narrow, by our tests."], "values": {"r²SCAN_gap_without_the_coupling_eV": 5.59, "r²SCAN_gap_with_the_coupling_eV": 5.59, "valence_top_at": "zone-boundary point k = (0, 1, 0)", "conduction_bottom_at": "Γ", "valence_spin_splitting_meV": 0, "valence_spin_splitting_coefficient_α_eV_Å": 0, "conduction_spin_splitting_meV": 0, "conduction_spin_splitting_coefficient_α_eV_Å": 0}, "structure": {"cell": {"a": 11.909, "b": 11.904, "c": 13.282, "beta": 99.79}, "sites": [["Li", "8f", 0.0024, 0.1699, 0.0049], ["Li", "8f", 0.0055, 0.4047, 0.9112], ["Li", "8f", 0.0826, 0.024, 0.158], ["Li", "8f", 0.1669, 0.4434, 0.7501], ["H", "8f", 0.0734, 0.2965, 0.1871], ["H", "8f", 0.1657, 0.1795, 0.7665], ["H", "8f", 0.2311, 0.1166, 0.4248], ["H", "8f", 0.2322, 0.3597, 0.0324], ["C", "8f", 0.0516, 0.3616, 0.1274], ["C", "8f", 0.1111, 0.2086, 0.6954], ["C", "8f", 0.1588, 0.0884, 0.3666], ["C", "8f", 0.2514, 0.1076, 0.0417], ["O", "8f", 0.0097, 0.3284, 0.0393], ["O", "8f", 0.0607, 0.0971, 0.3878], ["O", "8f", 0.0685, 0.1343, 0.6331], ["O", "8f", 0.0713, 0.462, 0.1528], ["O", "8f", 0.0962, 0.312, 0.6836], ["O", "8f", 0.1499, 0.1045, 0.0551], ["O", "8f", 0.1635, 0.4233, 0.8949], ["O", "8f", 0.1821, 0.0506, 0.2843]], "relaxed_in": "r²SCAN+rVV10", "starting_structure": "a measured one from the Crystallography Open Database"}, "ground_state": {"method": "r²SCAN+rVV10", "program": "dft", "energy_above_hull_meV_per_atom": 127, "magnetic_order": "none"}, "notes_on_the_results": {"notes": ["Without the coupling, neither edge is a threefold level that lies clear of the other bands, so no split-off energy is given."]}, "run_times": {"this_property": ["r²SCAN single point, 2 runs (80 atoms): 8 s (12 k-points) and 19 s (48 k-points) on 16 vCPUs (AMD EPYC).", "r²SCAN single point with band energies, 2 runs (80 atoms, 12 k-points): 15 s (bands at 10 k-points) and 29 s (bands at 53 k-points) on 16 vCPUs (AMD EPYC).", "r²SCAN+SOC single point with band energies (80 atoms, 12 k-points, with a search for the band edges over many further k-points): 35 s on 16 vCPUs (AMD EPYC).", "Together these used 28 vCPU-minutes."]}}